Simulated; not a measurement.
{"formula": "Cu2GaTeSe2", "space_group": "Cc", "property": "relaxed structure and formation energy", "method": {"name": "r²SCAN", "program": "dft", "known_error": "On compounds other than oxides and halides in our tests, it missed measured formation enthalpies by 0.06 eV per atom and volumes by 1.6% on average. Its competing phases and elements may have used any of our builds. Put on one zero, their energies agreed within 0.13 meV per atom in nine of ten, but about one magnetic run in fifty ended in another state."}, "notes": ["A learned potential took the relaxation's first steps, and DFT finished it. No distortion of lower symmetry was looked for, except any that an order of spins or orbitals brings, so the crystal may be unstable against one.", "The values with spin–orbit coupling rest on a further run, with no atom moved. All the others leave it out.", "The hull is built from a list of measured and predicted phases of these elements, in the same method. Most of those were relaxed by a learned potential and then loosely by DFT, which in a few left the potential's cell as it was.", "In our tests the cohesive energies of 22 transition metals missed by 0.4 eV per atom on average, and a compound carries its elements' errors in proportion.", "The states at the Fermi level are averaged over about 0.1 eV.", "A label such as Cu1 counts that element's sites, in the structure's order.", "The formation energy is relative to fcc Cu, α-Ga, trigonal Te and trigonal Se.", "Our list of phases has no other structure of this formula, so none was compared."], "values": {"formation_energy_eV_per_atom": -0.388, "energy_above_hull_meV_per_atom": 26, "cohesive_energy_eV_per_atom": 3.38, "band_gap_eV": 0.0, "states_at_fermi_level_per_eV_per_atom": 0.45, "unenhanced_sommerfeld_coefficient_mJ_per_K2_per_mol_of_atoms": 1.06, "density_g_per_cm3": 5.83, "volume_Å3_per_atom": 22.9, "magnetic_order": "none", "formation_energy_with_spin_orbit_eV_per_atom": -0.385, "band_gap_with_spin_orbit_eV": 0.0, "states_at_fermi_level_with_spin_orbit_per_eV_per_atom": 0.44, "dimensions_of_bonding": 3, "is_polar": true, "nearest_neighbours_Å": {"Cu–Se": 2.37, "Ga–Se": 2.42, "Cu–Te": 2.52}, "neighbours": {"Cu1": "2 Se at 2.37 and 2.42 Å and 2 Te at 2.52 and 2.53 Å [CuSe₂Te₂ tetrahedron, angles 105 to 115°]", "Cu2": "3 Se (1 at 2.38, 1 at 2.40 and 1 at 2.42 Å) and 1 Te at 2.54 Å [CuSe₃Te tetrahedron, angles 105 to 115°]", "Ga": "3 Se (1 at 2.42 and 2 at 2.47 Å) and 1 Te at 2.61 Å [GaSe₃Te tetrahedron]", "Te": "3 Cu (1 at 2.52, 1 at 2.53 and 1 at 2.54 Å) and 1 Ga at 2.61 Å", "Se1": "2 Cu at 2.42 Å and 2 Ga at 2.47 Å", "Se2": "3 Cu (1 at 2.37, 1 at 2.38 and 1 at 2.40 Å) and 1 Ga at 2.42 Å"}, "shortest_distances_of_other_pairs_Å": {"Cu–Ga": 3.81, "Cu–Cu": 3.83, "Ga–Ga": 3.99}, "lowest_mixture_of_other_formulas": [{"formula": "CuGaSe2", "space_group": "I-42d", "share_of_atoms": 0.667, "formation_energy_eV_per_atom": -0.575, "structure_is_from": "the Materials Project"}, {"formula": "CuTe", "space_group": "C2/m", "share_of_atoms": 0.333, "formation_energy_eV_per_atom": -0.091, "structure_is_from": "our own calculations"}], "energy_above_that_mixture_meV_per_atom": 26}, "structure": {"cell": {"a": 7.003, "b": 12.086, "c": 6.85, "beta": 108.53}, "sites": [["Cu", "4a", 0, 0.0934, 0], ["Cu", "4a", 0.0018, 0.2586, 0.4775], ["Ga", "4a", 0.4869, 0.085, 0.49], ["Te", "4a", 0.3794, 0.4149, 0.1115], ["Se", "4a", 0.3641, 0.0853, 0.1097], ["Se", "4a", 0.3628, 0.2489, 0.6117]], "relaxed_in": "r²SCAN", "before_relaxation": {"source": "a calculated one from the Open Quantum Materials Database", "space_group": "Cc", "cell": {"a": 7.08, "b": 12.16, "c": 6.924, "beta": 108.78}, "sites": [["Cu", "4a", 0, 0.0925, 0], ["Cu", "4a", 0.0035, 0.259, 0.4809], ["Ga", "4a", 0.4854, 0.086, 0.492], ["Te", "4a", 0.3791, 0.4145, 0.1129], ["Se", "4a", 0.3627, 0.0858, 0.1104], ["Se", "4a", 0.3634, 0.2509, 0.6151]]}}, "notes_on_the_results": {"notes": ["Through its 2 Te and 2 Se, Cu1 shares corners with 7 Cu (Cu–Se/Te–Cu 107 to 114°) and 5 Ga. Through its 1 Te and 3 Se, Cu2 shares corners with 7 Cu (Cu–Se/Te–Cu 107 to 116°) and 5 Ga. Through its 1 Te and 3 Se, Ga shares corners with 10 Cu and 2 Ga (Ga–Se–Ga 108°).", "The CuTe in the mixture lies 12 meV per atom below a measured form, which is in space group Pmmn (COD 1526237).", "No lower state came from starting with parallel or opposed spins."]}, "run_times": {"relaxation_and_ground_state": ["The learned potential PET-MAD, first guess at the structure, which DFT may not use (12 atoms): 10 s on 4 vCPUs (AMD EPYC).", "r²SCAN single point, 3 runs (12 atoms): from 31 s (5×5×5 k-mesh, light settings) to 35 s (144 k-points, light settings) on 4 vCPUs (AMD EPYC), summing to 98 s.", "r²SCAN single point, 9 runs: from 13 s (12 atoms, 5×5×5 k-mesh, spin-polarised, light settings) to 36 s (24 atoms, 72 k-points, spin-polarised, light settings) on 16 vCPUs (AMD EPYC), summing to 3.3 min.", "r²SCAN relaxation (12 atoms, 135 k-points, 4 steps): 22 s on 16 vCPUs (AMD EPYC).", "r²SCAN single point with band energies (12 atoms, 192 k-points, bands at 222 k-points): 40 s on 16 vCPUs (AMD EPYC).", "r²SCAN single point with density of states (12 atoms, 80 k-points, 640-point k-mesh for the density of states): 24 s on 16 vCPUs (AMD EPYC).", "r²SCAN+SOC single point with density of states (12 atoms, 80 k-points, 640-point k-mesh for the density of states): 84 s on 16 vCPUs (AMD EPYC).", "Together these used 1.7 vCPU-hours."]}}